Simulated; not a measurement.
{"material": "Mn₅Si₃ on β-Ga₂O₃(-201)", "family": "contacts to zinc oxide and gallium oxide", "design": {"semiconductor": "beta-Ga2O3", "face": "(-201)", "contact": "Mn5Si3"}, "method": "Our DFT code. The contact is strained by up to 7% to fit the semiconductor's face, in up to eight orientations. For each, the learned potential PET-MAD searches where the two crystals end and how their outer atoms lie. Cells are ranked by its interface energy plus its energy for straining 1 nm of the contact. The lowest four, of those within 0.4 J/m² of the lowest, are relaxed in r²SCAN with PAW at 480 eV. Each alternates semiconductor and contact, with no vacuum and two interfaces, which are searched separately. Unless the face is polar, its barrier is the mean of the two. The electrostatic potential in the semiconductor's middle places the bulk's HSE06 band edges against r²SCAN's Fermi level, and the result is the mean over the cells. A cell's k-mesh is shifted to leave out the zone's centre and its other high-symmetry points, so that r²SCAN's narrow gap holds the Fermi level back less. VASP supplied the edges' small steps from the k-mesh to the true extrema, and the valence edge's rise by spin–orbit coupling.", "check_against_measurements": {"summary": "This method failed its comparison with measurements on such contacts. Against published electron barriers of 28 contacts on ZnO and β-Ga₂O₃, it was 0.57 eV off (root mean square), and 0.28 eV too low on average. The difference between two contacts was 0.75 eV off, which is worse than the 0.25 eV of predicting none, as it makes barriers vary with the metal far more than measured ones do. Compounds and interface energies are unchecked. That comparison came before the search was made to favour stoichiometric faces, and a rerun of most of its cases was still worse than predicting none. The calculated gaps of ZnO and β-Ga₂O₃ are only 2.50 and 4.19 eV, against a measured 3.35 (as quoted in Allen's thesis, University of Canterbury, 2008) and 4.88 (as quoted by Mock et al., Physical Review B 96, 245205, 2017), so hole barriers are probably too low. So these values are this method's, and aren't known to be a real contact's.", "properties": {}}, "no_result": "1 of its 1 cells gave no result, as their electrons didn't reach self-consistency, their distances or energies were impossible, or their runs were lost.", "run_times": ["structure search with the learned potential PET-MAD (238 atoms): 801 s on 16 vCPUs (Intel Xeon)."]}